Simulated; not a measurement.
{"formula": "In2GeSe", "space_group": "I-42d", "property": "quasiparticle band gap", "method": {"name": "G₀W₀ from HSE06, without phonons or spin–orbit coupling, but for the values that name the coupling", "program": "dft", "known_error": "In our tests on six crystals whose gaps in r²SCAN are too narrow to start from, G₀W₀ from HSE06 without spin–orbit coupling was 0.1 to 0.5 eV wider than the measured gap."}, "notes": ["For the gap with spin–orbit coupling, each band edge is moved as the coupling moves it in r²SCAN.", "The DFT code gives the quasiparticle levels, and our own scripts extrapolate them in plane waves and k-points and interpolate them onto a denser mesh of k-points.", "Coordinates of k are in the reciprocal axes of the conventional cell."], "caution": "Some of these results are doubtful; see the notes after them.", "values": {"band_gap_eV": 0.57, "gap_type": "direct, or nearly so", "valence_top_at": "Γ", "conduction_bottom_at": "Γ", "least_direct_gap_eV": 0.57, "numerical_error_eV": 0.06, "quasiparticle_weight_at_valence_top": 0.74, "quasiparticle_weight_at_conduction_bottom": 0.76, "gap_between_the_same_states_in_HSE06_eV": 0.5, "gap_between_the_same_states_with_bare_exchange_eV": 4.7, "band_gap_with_spin_orbit_eV": 0.49, "least_direct_gap_with_spin_orbit_eV": 0.49}, "structure": {"cell": {"a": 6.122, "c": 12.458}, "sites": [["In", "8d", 0.2283, 0.25, 0.125], ["Ge", "4a", 0, 0, 0], ["Se", "4b", 0, 0, 0.5]], "relaxed_in": "r²SCAN+rVV10", "starting_structure": "a calculated one from the Alexandria database"}, "ground_state": {"method": "r²SCAN+rVV10", "program": "dft", "energy_above_hull_meV_per_atom": 15, "band_gap_eV": 0.22, "magnetic_order": "none"}, "notes_on_the_results": {"notes": ["Other k-points, in another valley or along a flat band, lie so near an edge in energy that whether the gap is direct is too close to tell. Taken at face value, the valence band is 0.01 eV lower at a point near k = (0.2, 0.2, 0) than at Γ.", "On 64 k-points, with the screening and the empty bands cut off at 100 eV, G₀W₀'s gap is an unconverged 0.62 eV. Extrapolating the mesh, from 32 and 64 points, changes that by +0.04 eV. Extrapolating the basis, by runs with harder PAW files and cutoffs of up to 260 eV on a coarser mesh, and by a remainder that is fitted to higher cutoffs in small cells, changes it by −0.08 eV. The numerical error is about ±0.06 eV, mostly from the basis.", "With the coupling, r²SCAN's least direct gap is 0.15 eV. Its bands are taken not to be inverted, since the states on the gap's two sides don't exchange their weights on the elements."]}, "run_times": {"this_property": ["G₀W₀@HSE06 quasiparticle energies with their ground state, 5 runs (8 atoms): from 22 s (4 k-points, 642 bands, 105 eV screening cutoff) to 80 s (4 k-points, 2,294 bands, 260 eV screening cutoff) on 16 vCPUs (AMD EPYC), summing to 3.9 min.", "G₀W₀@HSE06 quasiparticle energies with their ground state (8 atoms, 4 k-points, 586 bands, 100 eV screening cutoff): 27 s on 4 vCPUs (AMD EPYC).", "r²SCAN+rVV10 single point with band energies, 2 runs (8 atoms, 5×5×5 k-mesh): 7 s (bands at 2 k-points) and 11 s (bands at 10 k-points) on 4 vCPUs (AMD EPYC).", "r²SCAN single point, 2 runs (8 atoms): 6 s (36 k-points) and 12 s (200 k-points) on 4 vCPUs (AMD EPYC).", "r²SCAN single point with band energies, 5 runs (8 atoms): from 8 s (75 k-points, bands at 8 k-points) to 19 s (5×5×5 k-mesh, bands at 70 k-points) on 4 vCPUs, summing to 64 s.", "r²SCAN+SOC single point with band energies (8 atoms, 75 k-points, with a search for the band edges over many further k-points): 25 s on 16 vCPUs (AMD EPYC).", "r²SCAN+SOC single point with band energies (8 atoms, 75 k-points, bands at 8 k-points): 37 s on 4 vCPUs (Intel Xeon Platinum 8375C).", "Together these used 80 vCPU-minutes."]}}